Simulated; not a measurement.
{"formula": "La6Zn2In", "space_group": "Immm", "property": "relaxed structure and formation energy", "method": {"name": "r²SCAN", "program": "dft", "known_error": "On alloys and other crystals with few anions or none in our tests, it missed measured formation enthalpies by 0.05 eV per atom and volumes by 1.5% on average. Its competing phases and elements may have used any of our builds. Put on one zero, their energies agreed within 0.13 meV per atom in nine of ten, but about one magnetic run in fifty ended in another state."}, "notes": ["DFT took every step of the relaxation. No distortion of lower symmetry was looked for, except any that an order of spins or orbitals brings, so the crystal may be unstable against one.", "The hull is built from a list of measured and predicted phases of these elements, in the same method. Most of those were relaxed by a learned potential and then loosely by DFT, which in a few left the potential's cell as it was.", "The states at the Fermi level are averaged over about 0.1 eV.", "A label such as La1 counts that element's sites, in the structure's order.", "The formation energy is relative to double hcp La, hcp Zn and tetragonal In.", "Our list of phases has no other structure of this formula, so none was compared."], "caution": "Some of these results are doubtful; see the notes after them.", "structure": {"cell": {"a": 10.278, "b": 10.225, "c": 10.875}, "sites": [["La", "8l", 0, 0.2179, 0.1861], ["La", "8m", 0.2945, 0, 0.2399], ["La", "8n", 0.3115, 0.2743, 0], ["Zn", "4e", 0.1288, 0, 0], ["Zn", "4i", 0, 0, 0.3812], ["In", "2b", 0, 0.5, 0.5], ["In", "2d", 0.5, 0, 0.5]], "relaxed_in": "r²SCAN", "before_relaxation": {"source": "a calculated one from the Alexandria database", "space_group": "Immm", "cell": {"a": 10.146, "b": 10.211, "c": 10.932}, "sites": [["La", "8l", 0, 0.2219, 0.1869], ["La", "8m", 0.2945, 0, 0.2429], ["La", "8n", 0.3064, 0.2746, 0], ["Zn", "4e", 0.1305, 0, 0], ["Zn", "4i", 0, 0, 0.381], ["In", "2b", 0, 0.5, 0.5], ["In", "2d", 0.5, 0, 0.5]]}}, "values": {"formation_energy_eV_per_atom": -0.269, "energy_above_hull_meV_per_atom": 59, "cohesive_energy_eV_per_atom": 3.48, "band_gap_eV": 0.0, "states_at_fermi_level_per_eV_per_atom": 1.15, "unenhanced_sommerfeld_coefficient_mJ_per_K2_per_mol_of_atoms": 2.71, "density_g_per_cm3": 6.27, "volume_Å3_per_atom": 31.74, "magnetic_order": "none", "dimensions_of_bonding": 3, "is_polar": false, "nearest_neighbours_Å": {"Zn–Zn": 2.58, "La–Zn": 3.08, "La–In": 3.36}, "neighbours": {"La1": "3 Zn (1 at 3.08 and 2 at 3.29 Å), 1 In at 3.52 Å and 8 La at 3.66 to 3.93 Å", "La2": "2 Zn at 3.12 and 3.39 Å, 2 In at 3.36 and 3.53 Å and 8 La at 3.66 to 3.83 Å", "La3": "3 Zn (2 at 3.28 and 1 at 3.38 Å), 2 In at 3.41 and 3.95 Å and 9 La at 3.81 to 3.93 Å", "Zn1 and Zn2": "1 Zn at 2.58 to 2.65 Å and 8 La at 3.08 to 3.39 Å", "In1": "8 La (4 at 3.36 and 4 at 3.41 Å)", "In2": "12 La (4 at 3.52, 4 at 3.53 and 4 at 3.95 Å) [icosahedron]"}, "shortest_distances_of_other_pairs_Å": {"Zn–In": 3.81}, "lowest_mixture_of_other_formulas": [{"formula": "La3In", "space_group": "P6_3/mmc", "share_of_atoms": 0.444, "formation_energy_eV_per_atom": -0.392, "structure_is_by_analogy": true}, {"formula": "La2Zn", "space_group": "I4/mmm", "share_of_atoms": 0.333, "formation_energy_eV_per_atom": -0.242, "structure_is_by_analogy": true}, {"formula": "LaZn", "space_group": "Pm-3m", "share_of_atoms": 0.222, "formation_energy_eV_per_atom": -0.329, "structure_is_from": "the Materials Project"}], "energy_above_that_mixture_meV_per_atom": 59}, "notes_on_the_results": {"notes": ["Started from a learned potential's guess instead, DFT relaxes the crystal into another form, which isn't clearly lower.", "The La₃In in the mixture lies 6 meV per atom below a measured form, which is in space group Pm-3m (COD 1538828).", "No lower state came from starting with parallel or opposed spins."]}, "run_times": {"relaxation_and_ground_state": ["The learned potential PET-MAD, first guess at the structure, which DFT may not use (18 atoms): 12 s on 4 vCPUs (AMD EPYC).", "r²SCAN single point, 4 runs (18 atoms): from 32 s (72 k-points, light settings) to 75 s (16 k-points, spin-polarised) on 4 vCPUs, summing to 3.1 min.", "r²SCAN single point, 32 runs: from 13 s (18 atoms, 192 k-points) to 98 s (18 atoms, 72 k-points, spin-polarised, light settings) on 16 vCPUs, summing to 23 min.", "r²SCAN relaxation, 4 runs (18 atoms): from 9 s (3×3×3 k-mesh, 6 steps) to 2.1 min (72 k-points, spin-polarised, 7 steps) on 16 vCPUs, summing to 5.0 min.", "r²SCAN single point with band energies (18 atoms, 96 k-points, bands at 90 k-points): 34 s on 16 vCPUs (AMD EPYC).", "Together these used 7.9 vCPU-hours."]}}